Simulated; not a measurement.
{"formula": "C11H8Cl2N2OS", "space_group": "P-1", "property": "refractive index and optical absorption", "method": {"name": "r²SCAN+rVV10 by independent particles, moved to HSE06's gap, without excitons, local fields, phonons or spin–orbit coupling", "program": "dft", "known_error": "In our tests on three crystals of molecules or rare-gas atoms the refractive index was 6 to 9% too high, partly because their relaxed cells are denser than the measured ones."}, "notes": ["Local fields, which are strong in a molecule or a molecular ion, would lower the index most along its bonds, and can halve the birefringence, though they hardly changed a carbonate's.", "The onsets rest on HSE06's gap, which is too narrow in such crystals, and leave out excitons, which lower a real edge and so take back much of that error, or reverse it. In our two tests, that gap lay 0.3 and 0.4 eV above the measured edge of absorption.", "Coordinates of k are in the reciprocal axes of the conventional cell.", "The remaining notes are on the crystal's structure and ground state.", "In a crystal of molecules, the gap in r²SCAN+rVV10 was typically 35 to 45% narrower than by G₀W₀ in our tests."], "structure": {"cell": {"a": 6.977, "b": 8.399, "c": 10.275, "alpha": 95.83, "beta": 106.83, "gamma": 96.28}, "sites": [["C", "2i", 0.0024, 0.4068, 0.2191], ["C", "2i", 0.1285, 0.4784, 0.3624], ["C", "2i", 0.137, 0.3769, 0.1293], ["C", "2i", 0.1784, 0.6454, 0.4037], ["C", "2i", 0.209, 0.3814, 0.4619], ["C", "2i", 0.2291, 0.1735, 0.9856], ["C", "2i", 0.2995, 0.7129, 0.5346], ["C", "2i", 0.3256, 0.0093, 0.8437], ["C", "2i", 0.3292, 0.4449, 0.594], ["C", "2i", 0.3746, 0.6114, 0.6295], ["C", "2i", 0.4643, 0.1409, 0.8557], ["H", "2i", 0.0055, 0.1337, 0.0774], ["H", "2i", 0.0907, 0.7052, 0.7793], ["H", "2i", 0.0975, 0.5091, 0.827], ["H", "2i", 0.3137, 0.8949, 0.7813], ["H", "2i", 0.3339, 0.8432, 0.5597], ["H", "2i", 0.3882, 0.3649, 0.6672], ["H", "2i", 0.4159, 0.8445, 0.191], ["H", "2i", 0.47, 0.6613, 0.7321], ["O", "2i", 0.2599, 0.4848, 0.1154], ["N", "2i", 0.1157, 0.2219, 0.0675], ["N", "2i", 0.1919, 0.0268, 0.9173], ["S", "2i", 0.4281, 0.2979, 0.963], ["Cl", "2i", 0.0836, 0.7776, 0.2903], ["Cl", "2i", 0.1614, 0.1722, 0.4196]], "relaxed_in": "r²SCAN+rVV10", "starting_structure": "a measured one from the Crystallography Open Database"}, "values": {"refractive_index_at_long_wavelengths": 1.83, "electronic_permittivity": 3.34, "refractive_index_at_589_nm": 1.88, "refractive_index_at_589_nm_by_polarisation": {"at 22° from a": 1.75, "at 15° from c": 1.83, "at 23° from b": 2.04}, "birefringence_at_long_wavelengths": 0.262, "birefringence_at_589_nm": 0.289, "abbe_number": 23, "onset_of_direct_absorption_at_1_per_μm_eV": 4.38, "onset_above_band_gap_eV": 0.03, "onset_of_direct_absorption_at_10_per_μm_eV": 4.39, "direct_absorption_at_589_nm_per_μm": 0, "efficiency_of_an_ideal_solar_cell_0.5_μm_thick_by_direct_absorption_percent": 0.0}, "ground_state": {"method": "r²SCAN+rVV10", "program": "dft", "energy_above_hull_meV_per_atom": 301, "magnetic_order": "none"}, "notes_on_the_results": {"notes": ["Every transition is moved up by 0.81 eV, which makes the least direct gap 4.38 eV, as in HSE06. The band gap in HSE06 is 4.36 eV, and without phonons nothing is absorbed between the two.", "The transition across r²SCAN+rVV10's least direct gap, at the zone-boundary point k = (0, 0, 0.5), is weak: its Kane energy 2|p|²/m is 0.84 eV, as a mean over polarisations. The first transition at that point whose mean Kane energy is 1 eV or more lies 0.46 eV higher. But absorption is strong just above that gap, so the transition across the least direct gap doesn't describe the edge.", "Some polarisation reaches 1 per μm at 4.38 eV, and at 4.87 eV all of them do, a spread of 0.48 eV. The first polarisation lies at 33° from a and the last at 49° from c, 83° apart.", "Up to 11 eV, the mean ε₂, smoothed by 0.1 eV, has peaks of 1.7 at 4.6 eV, 5.7 at 5.7 eV, 1.7 at 7.7 eV and 2.3 at 9.4 eV."]}, "run_times": {"this_property": ["HSE06 single point with band energies (50 atoms, 12 k-points, bands at 7 k-points): 20 s on 16 vCPUs (AMD EPYC).", "r²SCAN+rVV10 single point with independent-particle optics (50 atoms, 36 k-points, 219 bands, k·p interpolation between the k-points): 31 s on 16 vCPUs (AMD EPYC).", "r²SCAN+rVV10 single point with independent-particle optics (50 atoms, 36 k-points, 1 k-point for the optics, 79 empty bands): 20 s on 16 vCPUs (AMD EPYC).", "Together these used 19 vCPU-minutes."]}}